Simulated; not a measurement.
{"formula": "SrPtCuSb2", "space_group": "P4/nmm", "property": "Mössbauer parameters", "of": {"nucleus": "121Sb"}, "method": {"name": "r²SCAN", "program": "dft", "known_error": "In our tests its isomer shifts missed 16 measured ones by 0.5 mm/s on average, and its quadrupole couplings missed 83 measured ones of various elements, three of them Sb's, by 10% in the median."}, "notes": ["The parameters are for atoms at rest. Velocities are for the γ ray of 37.13 keV. The coupling is eQVzz, for the ground level's tabulated quadrupole moment Q of −543 mb (Stone, IAEA, INDC(NDS)-0833, 2021). A site's number counts its element's sites in the structure's order.", "The isomer shift is against InSb, from the density at the nucleus by a straight line that is fitted to the measured shifts of 16 sites. In our tests that line put InSb itself at +0.47 mm/s, and not at zero. How well it ranks similar crystals hasn't been tested.", "Spin–orbit coupling is left out, which can move the gradients at and beside Pt and Sb. In our tests it moved some heavy elements' by next to nothing, and Bi's in Bi₂Se₃ by over half."], "caution": "Some of these results are doubtful; see the notes after them.", "values": {"sites": {"Sb1": {"isomer_shift_mm_per_s": -0.42, "quadrupole_coupling_mm_per_s": 7.67, "Vzz_1e21_V_per_m2": -17.5, "asymmetry": 0, "Vzz_axis": "along c"}, "Sb2": {"isomer_shift_mm_per_s": 1.46, "quadrupole_coupling_mm_per_s": -0.99, "Vzz_1e21_V_per_m2": 2.25, "asymmetry": 0, "Vzz_axis": "along c (towards a neighbouring Pt)"}}, "mean_isomer_shift_mm_per_s": 0.52}, "structure": {"origin_choice": 2, "cell": {"a": 4.611, "c": 10.845}, "sites": [["Sr", "2c", 0.25, 0.25, 0.242], ["Pt", "2c", 0.25, 0.25, 0.6273], ["Cu", "2a", 0.75, 0.25, 0], ["Sb", "2b", 0.75, 0.25, 0.5], ["Sb", "2c", 0.25, 0.25, 0.873]], "relaxed_in": "r²SCAN", "starting_structure": "a calculated one from the Open Quantum Materials Database"}, "ground_state": {"method": "r²SCAN", "program": "dft", "energy_above_hull_meV_per_atom": 36, "magnetic_order": "none"}, "notes_on_the_results": {"notes": ["At Sb2, a coarser mesh of k-points changes the quadrupole coupling by 0.09 mm/s.", "By Löwdin's projections, Sb1's valence shell holds 1.63 s and 3.31 p electrons, of which the p orbital along the axis of Vzz holds 1.25 electrons, and the two across it 1.03 each on average; Sb2's valence shell holds 1.57 s and 3.93 p electrons, of which the p orbital along the axis of Vzz holds 1.27 electrons, and the two across it 1.33 each on average. These counts move charge from anions to cations, so they compare only between sites with like neighbours, and to about 0.03 electron. In our tests such counts followed large changes of a gradient, but not always those of about 10%. In a few test crystals an s electron was worth about −19 mm/s of shift, and a p electron +1."]}, "run_times": {"this_property": ["r²SCAN single point with electric field gradients (10 atoms, 1,690 k-points): 21 s on 16 vCPUs (AMD EPYC).", "r²SCAN single point with electric field gradients (10 atoms, 784 k-points): 41 s on 4 vCPUs (AMD EPYC).", "r²SCAN single point (10 atoms, 384 k-points): 30 s on 4 vCPUs (AMD EPYC).", "Together these used 10 vCPU-minutes."]}}